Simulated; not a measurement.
{"formula": "Mg7Zn2", "space_group": "P-3m1", "property": "plasma frequency and Fermi velocity", "method": {"name": "r²SCAN", "program": "The DFT code and BoltzTraP2 26.3.1", "known_error": "In our tests on 28 metals, its plasma frequencies missed the measured ones by 13% in the median and were mostly too high, most of all in the magnets Fe and FeSn, at 1.7 and 2.6 times the measured."}, "notes": ["BoltzTraP2 interpolated the bands from 2555 irreducible k-points. The sums over the Fermi surface are at 300 K, without spin–orbit coupling. The plasma frequency is Drude's, unscreened. All electrons are taken to have one mean free path λ, which isn't calculated. Correlations that make electrons heavier are left out."], "values": {"plasma_frequency_eV": 6.92, "rms_fermi_velocity_1e5_m_per_s": 10.1, "resistivity_times_mean_free_path_1e-16_ohm_m2": 10.8, "lowest_plasma_frequency_eV": 6.76, "highest_plasma_frequency_eV": 7.0, "resistivity_times_mean_free_path_along_best_axis_1e-16_ohm_m2": 10.5, "resistivity_times_mean_free_path_along_worst_axis_1e-16_ohm_m2": 11.6}, "structure": {"cell": {"a": 4.833, "c": 8.988}, "sites": [["Mg", "1a", 0, 0, 0], ["Mg", "2c", 0, 0, 0.3307], ["Mg", "2d", "1/3", "2/3", 0.1797], ["Mg", "2d", "1/3", "2/3", 0.5464], ["Zn", "2d", "1/3", "2/3", 0.8564]], "relaxed_in": "r²SCAN", "starting_structure": "a calculated one from the Alexandria database"}, "ground_state": {"method": "r²SCAN", "program": "dft", "energy_above_hull_meV_per_atom": 55, "magnetic_order": "none"}, "notes_on_the_results": {"notes": ["The plasma frequency is 7.00 eV in the ab plane and 6.76 along c, with a root mean square of 6.92. On their own k-mesh, these sums have 0.36 states per eV and atom at the Fermi level.", "The resistivity times λ is 10.5 × 10⁻¹⁶ Ω m² in the ab plane and 11.6 along c, with a harmonic mean of 10.8."]}, "run_times": {"this_property": ["r²SCAN single point with band energies (9 atoms, 288 k-points, bands at 54 k-points): 10 s on 4 vCPUs (AMD EPYC).", "r²SCAN single point with band energies, 9 runs (9 atoms, 288 k-points): from 7 s (bands at 161 k-points) to 22 s (bands at 1,277 k-points) on 16 vCPUs (AMD EPYC), summing to 1.9 min.", "BoltzTraP2, band interpolation and Boltzmann transport, 5 runs (9 atoms, 8 bands): from 15 s (348 irreducible k-points) to 54 s (2,555 irreducible k-points) on 4 vCPUs (AMD EPYC), summing to 2.3 min.", "Together these used 40 vCPU-minutes."]}}